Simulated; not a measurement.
{"property": "capture of carriers at a defect's level", "host": "rutile TiO₂", "formula": "TiO2", "space_group": "P4_2/mnm", "defect": "Au on a site of Ti", "symbol": "Au_Ti", "level": "(0/-1)", "method": "Every value is calculated by DFT, and not measured, in our plane-wave PAW DFT code. Each is under its method's name: the screened hybrid HSE06; DD-r²SCAN, which is r²SCAN with a share of 1/ε∞ = 0.143 of unscreened exact exchange; the middle-range hybrid HISS; or plain r²SCAN, whose gap is too narrow. The cell has 144 sites, on r²SCAN's lattice, with one mean-value k-point and smooth cutoffs centred on 510 eV (HSE06 and HISS) and 540 eV (DD-r²SCAN and r²SCAN). Each charge's start came from a search of many sites, shapes and spins in r²SCAN and HSE06. HSE06 relaxed those starts. To find two states that a downhill path joins, one charge's structure is then given the other charge and relaxed. Each method relaxed both states at those spins, and followed each along the line through the minima, with closed shells kept unpolarised. Lower electronic states were searched for at both minima's structures, and not at the other points. The points take a looser SCF tolerance than the default, which moved a test's energy by under 0.2 meV. Where the carrier leaves its orbital on the defect, the difference of the two curves is extended as a straight line. Levels have Kumagai and Oba's correction (Phys. Rev. B 89, 195205), and count from that method's own band edges. The ions beyond the cell are added, as a second vibration that a point charge displaces, to the relaxation energies, Huang–Rhys factors, light, barriers and cross-sections. Cross-sections follow Alkauskas, Yan and Van de Walle (Phys. Rev. B 90, 075202), on each method's anharmonic curves. All take HSE06's electron–phonon coupling with the bands within 26 meV of the edge, uncorrected for the cell's charge, and a point charge's Sommerfeld factor at HSE06's harmonic mean mass. That analysis is by our own code. There is no spin–orbit coupling, dispersion term, vibrational entropy or narrowing of the gap by vibrations.", "lab_check": {"result": "This kind missed most of the marks that were set before it was compared with measurements. Only its levels passed. The figures are HSE06's, mostly for Si, Ge and GaN, and no gate oxide or silicon nitride was checked.", "levels": "Passed in HSE06 and DD-r²SCAN, and missed in the other two. 55 of 57 were found, and missed by 0.13 eV on average (10% of the gap), and by up to 0.67. DD-r²SCAN's missed by 0.13, HISS's by 0.18 and r²SCAN's by 0.28. Differences within a host missed by 0.14 eV, which is 90% of their mean size, though those over 0.2 eV had the right sign in 93% of pairs. The only three in oxides (Ga₂O₃ and ZnO) were all about 0.4 eV too shallow (34 to 71% of their depth). HSE06's gaps of GaN and AlN are 8% too narrow, and the other hybrids' 5 to 16% too wide. Oxides' gaps may be further off.", "relaxation_energies": "Missed. 20 were too large by 0.17 eV on average (53% of the measured mean), as an offset and not a factor, and the other hybrids' were larger still. In GaN about 0.07 eV of that comes from how the measured ones are defined. Changes within a host were good to 28%, and those over 0.1 eV had the right sign in 96% of pairs. Ten phonon energies were 37% too low, largely as they leave out the ions beyond the cell.", "light": "Missed. All 16 energies were too low, by 0.45 eV on average (17%; DD-r²SCAN's missed by 12% and HISS's by 11%) and by up to 1.3 in ZnO, though changes over 0.2 eV within a host all had the right sign. Ten widths in GaN were within 11% on average, but their order was unreliable.", "cross_sections": "Missed badly. 30 of 44 got a value. The 16 that release under three times their relaxation energy were off by a median factor of 10, and by up to 10⁵. The other 14 were off by a median factor of about 6,000, and by up to 10¹⁰ or more, nearly all too low, as were all 7 at attractive centres.", "barriers": "Missed. The cross-sections' own had a value for only 11, which missed by 0.02 eV on average, or as much as their size. Of the 16 classical barriers on the curves, 8 were under 0.1 eV, and the rest were 0.12 to 2.3 eV. So a high barrier or a small cross-section here doesn't show that the real capture is slow."}, "known_error": "A random sample, of 69 levels of 25 defects, was repeated in HSE06 in a cell about twice as large, at one k-point. In gaps over 2 eV the levels moved by 0.3% of the gap on average, the relaxation energies by 1.5% of their mean and the barriers by 5% of theirs. In narrower gaps those were 1.3%, 7% and 27%, the last mostly in a few cases. Cross-sections typically moved under twofold, but at worst by over 10⁵ (in Ge). By the later, fuller set of those repeats, about one in nine distances between the minima, and one in seven Huang–Rhys factors, moved by 10% or more. Searching 26 crossings in all coordinates changed their barriers by about 20% of their mean, and lowered 5 by over 0.1 eV. In a small cell, VASP's HSE06 repeated 172 sums of the two relaxation energies to 0.3% of their mean in the wider gaps, and to 0.5% in the narrower. In one more it ended in another electronic state, and was 55% higher. A barrier that rests on an extended curve is rough. Searching 47 defects again, with three times the random moves, found a state that was over 0.1 eV lower at 5 of their 154 stable charges (3%), all in oxides.", "definitions": "Q is the mass-weighted distance along the straight line from the higher charge's minimum (x = 0) to the lower's (x = 1). A charge's relaxation energy is its energy at the other's structure above its own minimum. Its phonon energy is from the cell's curvature along Q about that minimum, and its Huang–Rhys factor counts the phonons in its relaxation. A barrier on the curves is the least classical energy at which the two states meet, with the carrier at its band's edge. Tunnelling or a crossing off the line can make a real activation energy far lower, and a repulsive centre's field adds to it. Marcus's is (released − λ)²/4λ, for the mean relaxation energy λ, where the two are within twofold. A capture is inverted if it releases more than the final charge's relaxation energy. Light's energies are vertical ones, between the level and that band's edge. They're given where they lie in the gap and both charges keep the carrier on the defect, and don't show that it glows. A width is at half height, for a Gaussian. It takes one vibration along the line for all those in the cell, and so is narrower than they would give wherever soft and stiff ones both take part. A cross-section is for direct capture by many phonons alone, into one final structure, and is the coefficient over √(3kT/m), with the density-of-states mass. It leaves out capture through excited or hydrogen-like states, other vibrations, Auger capture and light, so a real one can be far larger. The carrier is taken to be in its band, though many oxides trap holes by themselves. A host's atom between the sites, with an empty site beside it, has sometimes just swung aside by about 1 Å, with its bonds whole. A small v is a vacancy.", "notes_with_values_in_HSE06_unless_they_name_another_method": ["This host has a very soft polar vibration, so its values depend more than most on the cell and the lattice.", "In this host HSE06 traps a hole with no defect, about 0.23 eV from its band's edge, and an electron about 0.21 eV from its own. So a defect binds one only by as much as its level is deeper than that.", "Some of these results are doubtful; see the notes after them."], "band_gap_eV": {"HSE06": 3.42, "DD-r²SCAN": 3.47, "HISS": 4.16, "r²SCAN": 2.22}, "level_above_valence_band_eV": {"HSE06": 1.44, "DD-r²SCAN": 1.54, "HISS": 1.88, "r²SCAN": 0.94}, "distance_between_the_minima_u½Å": {"HSE06": 3.12, "DD-r²SCAN": 2.34, "HISS": 2.09, "r²SCAN": 2.18}, "longest_move_of_an_atom_Å": {"HSE06": 0.25, "DD-r²SCAN": 0.25, "HISS": 0.26, "r²SCAN": 0.25}, "part_of_each_relaxation_energy_from_ions_beyond_the_cell_eV": 0.26, "states": [{"charge": 0, "net_spin_μB": 1, "structure_in_HSE06": "One Au lies on a 6-fold site of Ti, with 6 O at 1.98 to 2.18 Å.", "relaxation_energy_eV": {"HSE06": 1.06, "DD-r²SCAN": 1.04, "HISS": 1.19, "r²SCAN": 0.9}, "phonon_energy_meV": {"HSE06": 28, "DD-r²SCAN": 36, "HISS": 46, "r²SCAN": 32}, "Huang_Rhys_factor": {"HSE06": 31.0, "DD-r²SCAN": 24.0, "HISS": 23.0, "r²SCAN": 23.0}}, {"charge": -1, "net_spin_μB": 0, "structure_in_HSE06": "One Au lies on a 6-fold site of Ti, with 6 O at 1.99 to 2.43 Å.", "relaxation_energy_eV": {"HSE06": 1.1, "DD-r²SCAN": 1.05, "HISS": 1.26, "r²SCAN": 0.85}, "phonon_energy_meV": {"HSE06": 27, "DD-r²SCAN": 35, "HISS": 42, "r²SCAN": 35}, "Huang_Rhys_factor": {"HSE06": 34.0, "DD-r²SCAN": 25.0, "HISS": 26.0, "r²SCAN": 20.0}}], "electron_capture": {"reaction": "Au_Ti(0) + e⁻ → Au_Ti(-1)", "centre": "neutral", "energy_released_eV": {"HSE06": 1.98, "DD-r²SCAN": 1.93, "HISS": 2.28, "r²SCAN": 1.27}, "barrier_rests_on_an_extended_curve_in": "HSE06, DD-r²SCAN and HISS", "barrier_on_the_curves_eV": {"DD-r²SCAN": "0.2 to 0.3, by where the extension begins", "r²SCAN": 0.07}, "Marcus's_barrier_eV": {"HSE06": 0.19, "DD-r²SCAN": 0.19, "HISS": 0.23, "r²SCAN": 0.04}, "emitted_light_eV": {"HSE06": 0.88, "DD-r²SCAN": 0.89, "HISS": 1.02, "r²SCAN": 0.42}, "its_width_at_0_K_eV": {"HSE06": 0.49, "DD-r²SCAN": 0.51, "HISS": 0.6}, "absorbed_light_that_frees_the_carrier_eV": {"HSE06": 3.04, "DD-r²SCAN": 2.97, "HISS": 3.47, "r²SCAN": 2.17}, "doubts_on_the_cross_section": "With the coupling at Au_Ti(0) instead, HSE06 gives 2.6e-19 cm².", "direct_multiphonon_cross_section_at_300_K_cm²": {"HSE06": 1.1e-17, "HISS": 3.5e-18, "r²SCAN": 1.7e-16}, "its_range_among_the_hybrids_in_decades": 0.5, "in_HSE06": {"coupling_eV_per_u½Å": 0.0081, "coupling_taken_at": "Au_Ti(-1)", "Sommerfeld_factor_at_300_K": 1.0, "coefficient_at_300_K_cm³_per_s": 1.4e-10, "cross_section_cm²": {"150 K": 5e-18, "450 K": 2.5e-17}, "its_activation_energy_near_300_K_eV": 0.05}}, "hole_capture": {"reaction": "Au_Ti(-1) + h⁺ → Au_Ti(0)", "centre": "attractive", "energy_released_eV": {"HSE06": 1.44, "DD-r²SCAN": 1.54, "HISS": 1.88, "r²SCAN": 0.94}, "barrier_rests_on_an_extended_curve_in": "r²SCAN", "barrier_on_the_curves_eV": {"HSE06": 0.04, "DD-r²SCAN": 0.08, "r²SCAN": 0.0}, "Marcus's_barrier_eV": {"HSE06": 0.03, "DD-r²SCAN": 0.06, "HISS": 0.09, "r²SCAN": 0.0}, "emitted_light_eV": {"HSE06": 0.38, "DD-r²SCAN": 0.51, "HISS": 0.69}, "absorbed_light_that_frees_the_carrier_eV": {"HSE06": 2.54, "DD-r²SCAN": 2.59, "HISS": 3.14, "r²SCAN": 1.8}, "doubts_on_the_cross_section": "The coupling along the line is very weak, as it is where symmetry forbids it, so other vibrations, or a band just past the edge, may carry the capture. With the coupling at Au_Ti(-1) instead, HSE06 gives 3.3e-20 cm². An attractive centre often captures much faster through its hydrogen-like states.", "direct_multiphonon_cross_section_at_300_K_cm²": {"HSE06": 1.6e-18, "DD-r²SCAN": 4.4e-19, "HISS": 1.3e-19, "r²SCAN": 2.2e-18}, "its_range_among_the_hybrids_in_decades": 1.1, "in_HSE06": {"coupling_eV_per_u½Å": 0.0003, "coupling_taken_at": "Au_Ti(0)", "Sommerfeld_factor_at_300_K": 1.3, "coefficient_at_300_K_cm³_per_s": 1.2e-11, "cross_section_cm²": {"150 K": 1.9e-18, "450 K": 1.5e-18}, "its_activation_energy_near_300_K_eV": 0.0}}, "agreement_between_methods": {"the_level_lies": {"in the gap's lower half": "HSE06, DD-r²SCAN, HISS and r²SCAN"}, "the_lower_barrier_on_the_curves_is": {"the hole's": "HSE06, HISS and r²SCAN"}, "the_electron's_capture_is": {"inverted": "HSE06, DD-r²SCAN, HISS and r²SCAN"}, "the_hole's_capture_is": {"inverted": "HSE06, DD-r²SCAN, HISS and r²SCAN"}, "range_of_λ_among_the_hybrids_as_percent_of_its_mean": 16}, "atoms_in_HSE06": {"orbital_that_takes_the_carrier": "By Löwdin's projections at x = 0.5 and one k-point, which can make like atoms differ, it has 35% on Au1 (mostly d), 17% on O6 (mostly p) and 17% on O5 (mostly p), and 2% on the half of the atoms that is furthest from the defect.", "bonds_and_near_distances_that_change_most_Å_from_0_to_-1": ["O5–Au1 2.179 → 2.429", "O6–Au1 2.180 → 2.430", "O6–Ti1 1.883 → 1.784", "Ti2–O5 1.881 → 1.785", "Ti3–O7 1.975 → 1.886", "Ti3–O8 1.984 → 2.065"], "columns": "atom | place at x = 0, in Å from the defect's middle | move to x = 1, in Å | moments at x = 0 and 1, in μB | Bader charges likewise", "nearest_atoms": ["Au1 | 0.00 0.00 0.00 | 0.00 0.00 0.00 | 0.41 0.00 | 1.62 1.37", "O1 | 0.90 -0.89 1.53 | -0.01 0.01 0.01 | 0.01 0.00 | -1.08 -1.11", "O2 | -0.90 0.89 -1.53 | 0.01 -0.01 -0.02 | 0.01 0.00 | -1.08 -1.11", "O3 | 1.41 1.42 0.00 | 0.00 0.00 0.00 | 0.04 0.00 | -1.10 -1.11", "O4 | -1.41 -1.42 0.00 | 0.01 0.00 0.00 | 0.04 0.00 | -1.10 -1.12", "O5 | -0.97 0.98 1.68 | -0.10 0.10 0.21 | 0.19 0.00 | -1.08 -1.11", "O6 | 0.98 -0.98 -1.69 | 0.10 -0.10 -0.21 | 0.19 0.00 | -1.08 -1.11", "Ti1 | 0.06 0.01 -3.00 | 0.02 -0.09 0.02 | 0.00 0.00 | 2.46 2.44", "Ti2 | -0.08 -0.01 3.00 | -0.01 0.08 -0.02 | 0.00 0.00 | 2.46 2.44", "O7 | -1.44 3.24 2.98 | -0.05 0.07 0.03 | 0.01 0.00 | -1.23 -1.23", "Ti3 | 0.00 4.59 2.94 | -0.09 -0.01 0.01 | 0.00 0.00 | 2.46 2.45", "O8 | 1.41 5.99 2.94 | 0.01 -0.01 -0.01 | 0.00 0.00 | -1.23 -1.22"]}, "curves_in_HSE06": {"columns": "x | Q in u½Å | the cell's energy in eV above its own minimum, of Au_Ti(0) | of Au_Ti(-1). Brackets mark a point that the curve leaves out, as one charge's electrons are changing their state there or before it, and a dash one that wasn't obtained.", "points": ["-1.64 | -5.14 | 2.706 | –", "-0.84 | -2.62 | 0.475 | (2.196)", "-0.40 | -1.24 | 0.141 | (1.526)", "0.00 | 0.00 | 0.000 | 0.840", "0.25 | 0.78 | 0.056 | 0.479", "0.50 | 1.56 | 0.218 | 0.213", "0.75 | 2.34 | 0.471 | 0.053", "1.00 | 3.12 | 0.802 | 0.000", "1.41 | 4.39 | 1.464 | 0.135", "1.86 | 5.80 | (2.058) | 0.592", "2.33 | 7.27 | – | 1.395", "2.82 | 8.81 | – | 2.604"]}, "host_crystal": {"primitive_cell_Å": ["0.0000 0.0000 2.9532", "4.5962 0.0000 0.0000", "0.0000 4.5962 0.0000"], "supercell_matrix": [[3, 0, 2], [-3, 2, 0], [-3, 0, 2]], "nearest_image_Å": 12.8, "means_over_directions_in_r²SCAN": {"optical_permittivity": 7.0, "static_permittivity": 562.0, "mean_longitudinal_optical_phonon_meV": 95}, "masses_of_one_band_and_valley_in_HSE06": {"electron": {"density_of_states": 0.89, "harmonic_mean": 0.84}, "hole": {"density_of_states": 2.6, "harmonic_mean": 2.6}}}, "notes_on_the_results": {"notes_with_values_in_HSE06_unless_they_name_another_method": ["This Au_Ti(0) lies 0.10 eV above the lowest that was found at that charge, and so is metastable. The level between the two charges' lowest states is at 1.43 eV from the valence band's edge.", "Au_Ti(0) is never the lowest charge (a negative U), by at least 0.16 eV: +1 and -1 are equal at 1.60 eV from the valence band's edge.", "This Au_Ti(-1) lies 0.11 eV above the lowest that was found at that charge, and so is metastable. The level between the two charges' lowest states is at 1.43 eV from the valence band's edge."]}, "run_times": ["HSE06 relaxation and search for lower electronic states in our DFT code, 4 runs (144 atoms): 32 to 44 s each on one H100.", "HSE06 in our DFT code: both charges' relaxations, the points of both curves, and the searches for lower electronic states (144 atoms): 173 s on one H100.", "HSE06 relaxation of the perfect supercell, and band edges in the primitive cell, in our DFT code (144 atoms): 18 s on one H200.", "HSE06 electron–phonon couplings with the band edges in our DFT code (144 atoms): 120 s on one H100.", "DD-r²SCAN in our DFT code: both charges' relaxations, the points of both curves, and the searches for lower electronic states (144 atoms): 234 s on one H100.", "DD-r²SCAN relaxation of the perfect supercell, and band edges in the primitive cell, in our DFT code (144 atoms): 30 s on one H200.", "HISS in our DFT code: both charges' relaxations, the points of both curves, and the searches for lower electronic states (144 atoms): 228 s on one H100.", "HISS relaxation of the perfect supercell, and band edges in the primitive cell, in our DFT code (144 atoms): 29 s on one H100.", "r²SCAN in our DFT code: both charges' relaxations, the points of both curves, and the searches for lower electronic states (144 atoms): 1,097 s on 32 vCPUs (AMD EPYC 9755).", "r²SCAN relaxation of the perfect supercell, and band edges in the primitive cell, in our DFT code (144 atoms): 14 s on 32 vCPUs (AMD EPYC)."]}